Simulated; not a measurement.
{"formula": "Ca3Ce2TiAs6", "space_group": "C2/m", "property": "orbital make-up of the electronic states", "method": {"name": "r²SCAN, with Löwdin's projections of the states", "program": "our DFT code", "known_error": "In our tests on 61 crystals, our DFT code and VASP agreed within 0.05 eV on a centre and 1 point on a share nine times in ten, but another choice of orbitals often changes a share by 10 to 60% of itself, and typically moves a centre by 0.1 eV, or by 0.3 for an early metal's d and 0.7 for a metal's p."}, "notes": ["Our DFT code projects the states on free atoms' orbitals, made orthogonal by Löwdin's method, and our own script averages over energy, so counts and shares are approximate.", "A shell's centre is the mean energy of the middle 80% of its filled states, over all its element's atoms, and its marks are the means around their 10% and 90% points. Its count includes its share of the bonds, so a formally empty shell has one too.", "Energies are from the valence-band top, and states are counted down to −12 eV, or −17 for Ce 5d, Ti 3d, As 4s and As 4p. A shell may have gaps between its marks, so its centre is a mean and needn't be a level. Weight in a distant band can pull a mark far out, and the centre too.", "The shares of the highest filled and the lowest empty state are means over any states that are degenerate with them. Those within 0.3 eV can differ, since a flatter band nearby can outweigh that state.", "The rest of the states lies in shells that aren't named, such as most elements' outer s, or in no orbital, as between the atoms. Most metals' empty p shells aren't projected on, so their neighbours' counts and shares take in part of that weight.", "The empty d shell of Ca is projected on for the shares, and not for the counts.", "The d shells of Ca and Ce are wide enough to take in part of the neighbours' states, so their weight in the filled states can be too high.", "These states are calculated without spin–orbit coupling, which would split Ce 4f.", "The remaining notes are on the crystal's structure and ground state.", "r²SCAN leaves the 4f electron of trivalent Ce at the Fermi level, which can make an insulator a metal. A partly filled 4f shell has several states in r²SCAN, and a calculation can end in one that is up to 0.1 eV per atom above the lowest."], "caution": "The crystal's structure or ground state is in some doubt; see the notes after the results.", "values": {"filled_shells": {"Ce 5d": {"electrons_per_atom": 2.3, "centre_eV": null, "lower_mark_eV": null, "upper_mark_eV": -0.9}, "Ce 4f": {"electrons_per_atom": 1.0, "centre_eV": -0.68, "lower_mark_eV": -1.8, "upper_mark_eV": -0.2}, "Ti 3d": {"electrons_per_atom": 2.6, "centre_eV": -1.89, "lower_mark_eV": -4.5, "upper_mark_eV": -1.1}, "As 4s": {"electrons_per_atom": 1.6, "centre_eV": -9.77, "lower_mark_eV": -10.3, "upper_mark_eV": -8.9}, "As 4p": {"electrons_per_atom": 4.1, "centre_eV": -1.71, "lower_mark_eV": -3.0, "upper_mark_eV": -0.6}}, "shares_within_0.3_eV_of_the_valence_band_top_percent": {"As 4p": 51, "Ce 4f": 37, "Ca 3d": 5, "Ce 5d": 4, "Ti 3d": 2, "the rest": 1}, "shares_within_0.3_eV_of_the_conduction_band_bottom_percent": {"Ce 4f": 86, "Ti 3d": 8, "Ca 3d": 2, "Ce 5d": 2, "As 4p": 1, "the rest": 1}, "shares_of_the_highest_filled_state_percent": {"Ce 4f": 57, "As 4p": 42, "the rest": 1}, "shares_of_the_lowest_empty_state_percent": {"Ti 3d": 39, "Ce 5d": 22, "Ca 3d": 21, "Ce 4f": 10, "As 4p": 3, "the rest": 4}}, "structure": {"cell": {"a": 7.117, "b": 12.336, "c": 7.197, "beta": 109.41}, "sites": [["Ca", "2a", 0, 0, 0], ["Ca", "4g", 0, 0.3297, 0], ["Ce", "4h", 0, 0.1661, 0.5], ["Ti", "2d", 0, 0.5, 0.5], ["As", "4i", 0.2642, 0, 0.727], ["As", "8j", 0.2319, 0.3434, 0.7267]], "relaxed_in": "r²SCAN", "starting_structure": "a calculated one from the Alexandria database"}, "ground_state": {"method": "r²SCAN", "program": "our DFT code", "energy_above_hull_meV_per_atom": 39, "magnetic_order": "none"}, "notes_on_the_results": {"notes": ["Part of Ce 5d lies far down, among the s bands, which pull its lower mark down to −9.6 eV, and can pull its centre too, which comes out at −2.75 eV, so neither is given as a value.", "The remaining notes are on the crystal's structure and ground state.", "In r²SCAN, a gap as narrow as this crystal's is often half the real one, or less.", "Its Ce comes out tetravalent, with no moment, which is doubtful in a compound without N, O, F or Cl: in our tests Ce was trivalent in all 30 such compounds that had a gap and a measured structure, though most of their formulas ask for that. So the real crystal, if it exists, may have moments on Ce, and then a narrower gap or none, whatever the method's usual error."]}, "run_times": {"this_property": ["Our DFT code, r²SCAN single point with density of states, 2 runs (12 atoms, 5×5×5 k-mesh, 800-point k-mesh for the density of states): 55 to 68 s each on 16 vCPUs (Intel Xeon).", "Of these, the runs added for the analysis of the shells (methods run: r²SCAN) used 15 vCPU-minutes.", "Of these, the runs added for the analysis of the band edges (methods run: r²SCAN) used 18 vCPU-minutes.", "A calculation may also rest on runs that weren't added for it."]}}